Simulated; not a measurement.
{"formula": "Ba2Y(CO3)2F3", "space_group": "Pbcn", "property": "orbital make-up of the electronic states", "method": {"name": "r²SCAN, with Löwdin's projections of the states", "program": "our DFT code", "known_error": "In our tests on 61 crystals, our DFT code and VASP agreed within 0.05 eV on a centre and 1 point on a share nine times in ten, but another choice of orbitals often changes a share by 10 to 60% of itself, and typically moves a centre by 0.1 eV, or by 0.3 for an early metal's d and 0.7 for a metal's p."}, "notes": ["Our DFT code projects the states on free atoms' orbitals, made orthogonal by Löwdin's method, and our own script averages over energy, so counts and shares are approximate.", "A shell's centre is the mean energy of the middle 80% of its filled states, over all its element's atoms, and its marks are the means around their 10% and 90% points. Its count includes its share of the bonds, so a formally empty shell has one too.", "What a shell has below the lowest energy that is counted, as in the 2s bands of N, O and F, is left out, so its count can be short.", "Energies are from the valence-band top, and states are counted down to −12 eV, or −17 for Ba 5p. A shell may have gaps between its marks, so its centre is a mean and needn't be a level. Weight in a distant band can pull a mark far out, and the centre too.", "The shares of the highest filled and the lowest empty state are means over any states that are degenerate with them. Those within 0.3 eV can differ, since a flatter band nearby can outweigh that state.", "The rest of the states lies in shells that aren't named, such as most elements' outer s, or in no orbital, as between the atoms. Most metals' empty p shells aren't projected on, so their neighbours' counts and shares take in part of that weight.", "The empty d shell of Ba is projected on for the shares, and not for the counts.", "The d shells of Ba and Y are wide enough to take in part of the neighbours' states, so their weight in the filled states can be too high.", "These states are calculated without spin–orbit coupling, which would split Ba 5p.", "The remaining notes are on the crystal's structure and ground state.", "The gap in r²SCAN is typically 20 to 30% too narrow, by our tests."], "values": {"filled_shells": {"Ba 5p": {"electrons_per_atom": 5.9, "centre_eV": -10.21, "lower_mark_eV": -10.4, "upper_mark_eV": -8.5}, "Y 4d": {"electrons_per_atom": 1.1, "centre_eV": -3.47, "lower_mark_eV": -6.9, "upper_mark_eV": -0.9}, "C 2p": {"electrons_per_atom": 1.4, "centre_eV": -5.6, "lower_mark_eV": -6.2, "upper_mark_eV": -4.9}, "O 2p": {"electrons_per_atom": 4.8, "centre_eV": -2.81, "lower_mark_eV": -6.7, "upper_mark_eV": -0.4}, "F 2p": {"electrons_per_atom": 5.7, "centre_eV": -2.89, "lower_mark_eV": -3.5, "upper_mark_eV": -2.1}}, "shares_within_0.3_eV_of_the_valence_band_top_percent": {"O 2p": 94, "Y 4d": 2, "F 2p": 1, "Ba 5d": 1, "the rest": 2}, "shares_within_0.3_eV_of_the_conduction_band_bottom_percent": {"C 2p": 41, "O 2p": 24, "Ba 5d": 20, "Y 4d": 8, "F 2p": 1, "the rest": 7}, "shares_of_the_highest_filled_state_percent": {"O 2p": 95, "Y 4d": 2, "F 2p": 1, "Ba 5d": 1, "the rest": 2}, "shares_of_the_lowest_empty_state_percent": {"C 2p": 41, "O 2p": 22, "Ba 5d": 19, "Y 4d": 10, "the rest": 7}}, "structure": {"cell": {"a": 9.467, "b": 6.96, "c": 11.805}, "sites": [["Ba", "8d", 0.1203, 0.2382, 0.0711], ["Y", "4c", 0, 0.7726, 0.25], ["C", "8d", 0.1943, 0.4795, 0.3204], ["O", "8d", 0.0894, 0.4797, 0.8862], ["O", "8d", 0.1876, 0.4562, 0.7176], ["O", "8d", 0.202, 0.1197, 0.8552], ["F", "4c", 0, 0.1003, 0.25], ["F", "8d", 0.0941, 0.1504, 0.578]], "relaxed_in": "r²SCAN", "starting_structure": "a measured one from the Crystallography Open Database"}, "ground_state": {"method": "r²SCAN", "program": "our DFT code", "energy_above_hull_meV_per_atom": 0, "magnetic_order": "none"}, "notes_on_the_results": {"notes": ["The highest energy at which Ba 5p holds most of the states is −9.99 eV, and the next band begins 2.15 eV above that."]}, "run_times": {"this_property": ["Our DFT code, r²SCAN single point with density of states, 2 runs (56 atoms, 36 k-points, 240-point k-mesh for the density of states): 2.4 min each on 16 vCPUs (AMD EPYC).", "Of these, the runs added for the analysis of the shells (methods run: r²SCAN) used 38 vCPU-minutes.", "Of these, the runs added for the analysis of the band edges (methods run: r²SCAN) used 38 vCPU-minutes.", "A calculation may also rest on runs that weren't added for it."]}}